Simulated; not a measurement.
{"formula": "Na2Mn2Fe(PO4)3", "space_group": "C2", "property": "magnetic ground state among collinear orders", "method": {"name": "r²SCAN+U (U = 1.7 eV on Mn and 2.5 eV on Fe)", "program": "dft", "known_error": "On oxides and halides with a U in our tests, it told rightly whether a magnet has a net moment or is an antiferromagnet in 158 of 184, missed measured ordered moments by 0.3 μB on average, and gave an order to 10 of 11 that really have none. Its competing phases and elements may have used any of our builds. Put on one zero, their energies agreed within 0.13 meV per atom in nine of ten, but about one magnetic run in fifty ended in another state."}, "notes": ["The moments are spins alone, and a site's is that within a sphere whose radius is about 0.4 of its atom's shortest bond.", "A label such as Mn1 counts that element's sites, in the structure's order.", "In our tests on oxides, the gap in r²SCAN with a U missed measured ones by 0.5 eV on average, and was about as often too wide as too narrow."], "caution": "Some of these results are doubtful; see the notes after them.", "structure": {"cell": {"a": 11.999, "b": 12.61, "c": 6.527, "beta": 114.4}, "sites": [["Na", "2a", 0, 0, 0], ["Na", "2b", 0, 0.0463, 0.5], ["Na", "4c", 0, 0.5141, 0.2493], ["Mn", "2a", 0, 0.2832, 0], ["Mn", "2b", 0, 0.7423, 0.5], ["Mn", "4c", 0.2205, 0.1668, 0.8928], ["Fe", "4c", 0.2222, 0.8544, 0.3842], ["P", "2a", 0, 0.7288, 0], ["P", "2b", 0, 0.3023, 0.5], ["P", "4c", 0.2339, 0.9038, 0.8744], ["P", "4c", 0.2354, 0.1205, 0.3794], ["O", "4c", 0.0387, 0.2325, 0.711], ["O", "4c", 0.0487, 0.8019, 0.2135], ["O", "4c", 0.0945, 0.6559, 0.9758], ["O", "4c", 0.102, 0.3782, 0.5033], ["O", "4c", 0.1298, 0.6108, 0.5767], ["O", "4c", 0.1305, 0.4179, 0.0746], ["O", "4c", 0.1549, 0.1699, 0.1488], ["O", "4c", 0.1618, 0.0074, 0.8454], ["O", "4c", 0.1705, 0.8408, 0.6479], ["O", "4c", 0.178, 0.0092, 0.3787], ["O", "4c", 0.2227, 0.8406, 0.0684], ["O", "4c", 0.2251, 0.1913, 0.5649]], "relaxed_in": "r²SCAN+U (U = 1.7 eV on Mn and 2.5 eV on Fe)", "starting_structure": "a calculated one from the Materials Project"}, "values": {"magnetic_order": "ferrimagnetic", "kind_of_order_is_decided_in_this_method": true, "net_moment_μB_per_formula_unit": 5.0, "magnetisation_T": 0.26, "site_moments_μB": {"Mn1": 4.33, "Mn2": 4.31, "Mn3": 4.11, "Fe": -4.0, "O1": 0.03, "O2": -0.05, "O4": -0.09, "O7": 0.03, "O9": -0.06, "O10": -0.08, "O11": -0.05, "O12": -0.04}, "list_of_orders": [{"order": "the ground state's order (spins opposed in all of the Fe–Mn3 pairs at 3.23 Å, none of the Mn1–Mn3 pairs at 3.35 Å and none of the Mn1–Mn2 pairs at 5.55 Å)", "energy_meV_per_magnetic_atom": -14.7}, {"order": "spins opposed in all of the Fe–Mn3 pairs at 3.23 Å, all of the Mn1–Mn3 pairs at 3.35 Å and all of the Mn1–Mn2 pairs at 5.55 Å", "energy_meV_per_magnetic_atom": -13.8}, {"order": "spins opposed in all of the Fe–Mn3 pairs at 3.23 Å, half of the Mn1–Mn3 pairs at 3.35 Å and half of the Mn1–Mn2 pairs at 5.55 Å", "energy_meV_per_magnetic_atom": -13.1}, {"order": "parallel spins", "energy_meV_per_magnetic_atom": 0}]}, "ground_state": {"method": "r²SCAN+U", "program": "dft", "energy_above_hull_meV_per_atom": 4}, "notes_on_the_results": {"notes": ["By their coarse meshes of k-points, the list's energies can be several meV off.", "Spins are opposed in all of the Fe–Mn3 pairs at 3.22 Å and in none of the Mn1–Mn3 pairs at 3.34 Å.", "This is the lowest state found from 30 collinear starts. The list's distances and energies, per Mn or Fe atom, are from rougher runs with fewer k-points, on the structure relaxed from parallel spins. With the two compared states relaxed and with the full k-points, this state lies 15.2 meV per Mn or Fe atom below parallel spins. The list leaves out further states, from −12.7 up."]}}